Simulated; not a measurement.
{"formula": "UOTe", "space_group": "P4/nmm", "property": "Bader charges", "method": {"name": "r²SCAN, with Bader's analysis of the density", "program": "our DFT code", "known_error": "In our tests on over 100 crystals, our DFT code's and VASP's mean charges of an element differed by 0.01 e in the median, and by about 0.3 e at most, in perchlorates, where our DFT code's match a calculation with all the electrons."}, "notes": ["A Bader charge is not an oxidation state: in a salt it's usually smaller, and in an alloy it also counts how the atoms share the space.", "Our own script averages the atoms' charges, and gives any maximum of the density on a bond between two like atoms of a non-metal or metalloid to those atoms.", "Electrons between the atoms, as in an electride, count as an atom's unless the density has a maximum there.", "The values leave out spin–orbit coupling.", "The remaining notes are on the crystal's structure and ground state.", "A partly filled 5f shell has several states in r²SCAN, and a calculation can end in one that is up to 0.1 eV per atom above the lowest, with another gap and another ranking of the magnetic orders. In our tests, r²SCAN's volumes for metals with moments on uranium ran from 4% too small to 7% too large.", "DFT can miss strong correlation in the 5f bands of uranium, so the real states at the Fermi level may be quite different.", "Without a U, r²SCAN can turn an insulating oxide or halide with moments into a metal.", "r²SCAN can give a metal moments that are too large, or that the real one lacks, and can choose the wrong order."], "caution": "The crystal's structure or ground state is in some doubt; see the notes after the results.", "structure": {"origin_choice": 2, "cell": {"a": 4.035, "c": 7.634}, "sites": [["U", "2c", 0.25, 0.25, 0.1618], ["O", "2a", 0.75, 0.25, 0], ["Te", "2c", 0.25, 0.25, 0.6388]], "relaxed_in": "r²SCAN", "starting_structure": "a measured one from the Crystallography Open Database"}, "values": {"mean_charges_e": {"U": 2.18, "O": -1.31, "Te": -0.87}, "mean_basin_volumes_Å3": {"U": 18.6, "O": 11.3, "Te": 32.2}}, "ground_state": {"method": "r²SCAN", "program": "our DFT code", "energy_above_hull_meV_per_atom": 0, "magnetic_order": "ferromagnetic"}, "notes_on_the_results": {"notes": ["The remaining notes are on the crystal's structure and ground state.", "The ground state's moments on uranium are the spins alone, without the orbital moments that spin–orbit coupling brings. The real moments on uranium, and their order, may be quite different, and in many such metals they vanish.", "Spin–orbit coupling takes the ground state's density of states at the Fermi level from 0.23 to 0.17 per eV per atom."]}, "run_times": {"this_property": ["Our DFT code, r²SCAN single point with Bader charges (6 atoms, 784 k-points, spin-polarised): 75 s on 4 vCPUs (AMD EPYC)."]}}